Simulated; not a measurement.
{"formula": "Li4LaCu3F12", "space_group": "Im-3", "property": "magnetocrystalline anisotropy and orbital moments", "method": {"name": "r²SCAN with spin–orbit coupling, by second variation with a local stand-in for r²SCAN's exchange–correlation kernel in the spins' response", "program": "dft", "known_error": "On 20 ferromagnetic metals in our tests, given their measured structures and orders, it had the measured easy direction for 15 and the anisotropy constant within a factor of two for 10, but another order can reverse its sign."}, "notes": ["These values belong to the calculated collinear order, which may well not be the real one, and another order would have others.", "The finest k-mesh has 216 points, with 118 empty bands and a smearing of 0.1 eV.", "By its cubic symmetry the crystal has no anisotropy of second order.", "The remaining notes are on the crystal's structure and ground state.", "r²SCAN+U can choose the wrong magnetic order, or give one to a crystal that really has none."], "caution": "The crystal's structure or ground state is in some doubt; see the notes after the results.", "values": {"anisotropy_constant_MJ_per_m3": null}, "structure": {"cell": {"a": 7.427}, "sites": [["Li", "8c", 0.25, 0.25, 0.25], ["La", "2a", 0, 0, 0], ["Cu", "6b", 0, 0.5, 0.5], ["F", "24g", 0, 0.1744, 0.2994]], "relaxed_in": "r²SCAN+U (U = 3 eV on Cu)", "starting_structure": "a calculated one from the Alexandria database"}, "ground_state": {"method": "r²SCAN+U", "program": "dft", "energy_above_hull_meV_per_atom": 37, "magnetic_order": "ferromagnetic", "kind_of_order_is_decided_in_this_method": false}, "notes_on_the_results": {"notes": ["None of the figures below is given as a value, since it is an oxide or a halide that comes out as a metal, which is often false and then spoils the anisotropy.", "Spin–orbit coupling is added to the collinear state by second variation. In r²SCAN the spin moments within atomic spheres are Cu 0.55, F 0.03 μB. This calculation leaves out the U, so its moments and gap differ from the ground state's. The net spin moment gives μ₀M = 0.11 T.", "Orbital moments within atomic spheres, in second variation, with the spins along a, and positive where parallel to the atom's spin: Cu 0.050 μB.", "The remaining notes are on the crystal's structure and ground state.", "The lowest calculated mixture of competing phases rests on the fitted energy of Cu, with which that metal's compounds are usually off by 0.1 eV for each of its atoms, and seldom by over 0.3. Alloys and other metal-rich compounds of Cu are left out in r²SCAN+U, and one of them might lower the mixture.", "The magnetic order is undecided, since the lowest states are too close to rank with confidence.", "The ground state's Fermi level lies less than 0.1 eV above a gap of about 2.9 eV, with 1 electron between them for every 20 atoms, and less than 0.1 eV below a gap of about 2.7 eV, with 2 holes between them for every 20 atoms. A functional without exact exchange, or a high symmetry, can spread out a carrier that the real crystal traps.", "The crystal comes out as a metal with its U, which suits insulators: a U favours moments, and an order of charges or orbitals that would open a gap can be missed."]}, "run_times": {"this_property": ["r²SCAN single point with force-theorem magnetic anisotropy (20 atoms, 6×6×6 k-mesh, spin-polarised): 23 s on 16 vCPUs (Intel Xeon)."]}}